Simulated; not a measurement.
{"formula": "CaLaGa3S7", "space_group": "P2_1", "property": "refractive index and optical absorption", "method": {"name": "r²SCAN by independent particles, moved to HSE06's gap, without excitons, local fields, phonons or spin–orbit coupling", "program": "dft", "known_error": "In our tests on 54 crystals with direct gaps over 1.2 eV, it missed the refractive index measured below the gap by 3% on average, while Abbe numbers were about a quarter too high, and absorption near the edge was often only half the measured."}, "notes": ["r²SCAN misplaces the f levels of La, so the transitions from or to them are unreliable.", "The onsets share the error of HSE06's gap. In our tests on 150 semiconductors to which it gave 1 to 4 eV, HSE06 missed the measured gap by 0.3 eV on average, and was up to about 1 eV too narrow in ionic ones.", "The remaining notes are on the crystal's structure and ground state.", "The gap in r²SCAN is typically 20 to 30% too narrow, by our tests."], "values": {"refractive_index_at_long_wavelengths": 2.27, "electronic_permittivity": 5.16, "refractive_index_at_589_nm": 2.37, "refractive_index_at_589_nm_by_polarisation": {"along b": 2.34, "at 9° from c": 2.35, "nearly perpendicular to the bc plane": 2.42}, "birefringence_at_long_wavelengths": 0.071, "birefringence_at_589_nm": 0.082, "abbe_number": 18, "onset_of_direct_absorption_at_1_per_μm_eV": 3.77, "onset_above_band_gap_eV": 0.44, "onset_of_direct_absorption_at_10_per_μm_eV": 4.14, "direct_absorption_at_589_nm_per_μm": 0, "efficiency_of_an_ideal_solar_cell_0.5_μm_thick_by_direct_absorption_percent": 0.8}, "structure": {"cell": {"a": 6.238, "b": 9.572, "c": 9.63, "beta": 88.98}, "sites": [["Ca", "2a", 0.0386, 0, 0.4218], ["La", "2a", -0.0022, 0.2984, 0.1021], ["Ga", "2a", 0.4534, 0.4969, 0.8986], ["Ga", "2a", 0.4632, 0.7924, 0.5996], ["Ga", "2a", 0.5077, 0.1473, 0.7578], ["S", "2a", 0.184, 0.292, 0.3908], ["S", "2a", 0.1927, 0.0032, 0.1079], ["S", "2a", 0.276, 0.9823, 0.683], ["S", "2a", 0.2497, 0.5739, 0.0856], ["S", "2a", 0.2729, 0.2959, 0.8565], ["S", "2a", 0.2773, 0.7439, 0.4042], ["S", "2a", 0.2954, 0.623, 0.7284]], "relaxed_in": "r²SCAN", "starting_structure": "a calculated one from the Materials Project"}, "ground_state": {"method": "r²SCAN", "program": "dft", "energy_above_hull_meV_per_atom": 13, "magnetic_order": "none"}, "notes_on_the_results": {"notes": ["Every transition is moved up by 0.62 eV, which makes the least direct gap 3.33 eV, as in HSE06. That is also its band gap.", "The transition across r²SCAN's least direct gap, at Γ, is weak: its Kane energy 2|p|²/m is 0.29 eV, as a mean over polarisations. The first transition at that point whose mean Kane energy is 1 eV or more lies 0.48 eV higher.", "Direct absorption that is under 1 per μm, but can still matter in a thick piece, begins at the least direct gap of 3.33 eV.", "Some polarisation reaches 1 per μm at 3.73 eV, and at 3.83 eV all of them do, a spread of 0.10 eV. The first polarisation lies at 41° from a and the last at 24° from c, 72° apart.", "Up to 10 eV, the mean ε₂, smoothed, has a peak of 9.6 at 6.3 eV."]}, "run_times": {"this_property": ["HSE06 single point with band energies (24 atoms, 16 k-points, bands at 4 k-points): 38 s on 32 vCPUs (AMD EPYC).", "r²SCAN single point with independent-particle optics, 2 runs (24 atoms, 45 k-points): 32 s (1 k-point for the optics, 81 empty bands) and 9.4 min (140 empty bands) on 16 vCPUs (AMD EPYC).", "Together these used 3.0 vCPU-hours."]}}